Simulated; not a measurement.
{"formula": "Sr3P14", "space_group": "P2_1/c", "property": "point defect", "of": {"defect": "As on P's site", "site": ["P", "4e", 0.4266, 0.5516, 0.8186]}, "method": {"name": "HSE06 supercell at one k-point, with the atoms held where r²SCAN left them after a search in PBEsol, and corrected for its size", "program": "VASP 6.6.1, with our DFT code for the band gap and the permittivities, and pydefect 0.10.1 for the correction", "known_error": "This sort of defect wasn't checked systematically, but donors' levels deeper than 0.1 eV were 0.3 eV from measured ones on average, and anion vacancies' 0.5 eV."}, "notes": ["VASP then ran HSE06 on six of the defect's structures and on the perfect cell, with the atoms held. Those are the states that were stable in r²SCAN or might become so, and the hybrid hasn't tested any other charge. The valence-band top is the perfect cell's highest level, moved by r²SCAN's step from its k-point to the true top, and the gap of 2.5 eV is HSE06's by our DFT code.", "An electron that might trap itself beside it wasn't sought. Only the nearest neighbours are listed, so longer bonds may be left out.", "The remaining notes are on the crystal's structure and ground state.", "The gap in r²SCAN is typically 20 to 30% too narrow, by our tests."], "caution": "Some of these results are doubtful; see the notes after them.", "values": {"host_band_gap_eV": 2.54, "stable_charges": null, "transition_levels": [{"charges": "+2/0", "above_valence_band_eV": 0.23, "below_conduction_band_eV": 2.31}, {"charges": "0/-2", "above_valence_band_eV": null, "below_conduction_band_eV": null}]}, "structure": {"cell": {"a": 6.386, "b": 12.804, "c": 11.782, "beta": 122.72}, "sites": [["Sr", "2a", 0, 0, 0], ["Sr", "4e", 0.1954, 0.1578, 0.3872], ["P", "4e", 0.0273, 0.1472, 0.6461], ["P", "4e", 0.2454, 0.2273, 0.1376], ["P", "4e", 0.2526, 0.0021, 0.684], ["P", "4e", 0.2792, 0.0822, 0.859], ["P", "4e", 0.3796, 0.7079, 0.7287], ["P", "4e", 0.3888, 0.6758, 0.5485], ["P", "4e", 0.4266, 0.5516, 0.8186]], "relaxed_in": "r²SCAN", "starting_structure": "a calculated one from the Materials Project"}, "ground_state": {"method": "r²SCAN", "program": "our DFT code", "energy_above_hull_meV_per_atom": 3, "magnetic_order": "none"}, "notes_on_the_results": {"notes": ["Charges from +2 to −2 were calculated, in a supercell of 68 atoms whose images lie 11.8 Å apart. There, at one mean-value k-point, away from Γ, VASP relaxed 19 defect structures with PBEsol, and then, with r²SCAN, the best at each charge that the defect held. A relaxation stops, often at its first step in the second functional, once it is predicted to gain under 4 meV more in the first or 8 meV in the second, and that gain is counted. One that runs out of steps may have up to 50 meV left. The size correction (after Kumagai and Oba) uses a static permittivity of 12.0 to 15.0 by axis. Of three sites it is on the one that is lowest at a charge of 0, by 0.09 and 0.11 eV in PBEsol. Its other charges were started only there, and on another site its levels may differ. Of the seven sites that P has, only three were calculated.", "The study in r²SCAN has these doubts. At a charge of −2, but for the move of the conduction-band bottom to HSE06's, electrons are bound hardly more deeply than in the perfect crystal, if at all, and may lie on the host. So that charge isn't counted. Whether a charge more negative than 0 is stable isn't known, since that turns on an energy that this method can't give. The hybrid ran only on its structures, so a level beside a charge of −2 isn't settled here either.", "As the Fermi level rises through the gap, the defect's charge seems to go from +2 to 0, then −2. (+2/0) lies 0.23 eV above the valence-band top and 2.31 eV below the conduction-band bottom. It takes more than one electron at once (negative U), and there the charge +1 lies 0.18 eV higher. (0/−2) isn't settled, and came out 2.04 eV above the valence-band top and 0.50 eV below the conduction-band bottom. It takes more than one electron at once (negative U), and there the charge −1 lies 0.56 eV higher.", "Counting from the valence-band top, the study from r²SCAN's energies, in the same gap, has (+2/0) at 0.21 eV; (0/−2) at 2.06 eV. Not all of that study's levels are settled.", "At a charge of 0, it has 2 P at 2.29 to 2.32 Å, where P had 2 P at 2.16 to 2.21 Å. At a charge of −2, it has 2 P at 2.29 to 2.32 Å, where P had 2 P at 2.16 to 2.21 Å, and 2 P atoms have moved 0.7 Å off their sites. At a charge of +2, it has 3 P at 2.30 to 2.42 Å, where P had 2 P at 2.16 to 2.21 Å, and lies 0.4 Å off the site, and one P atom has moved 0.7 Å towards the defect's site.", "That near the valence-band top, and at so high a charge, (+2/0) may not lie in the gap at all, given the error of the correction for the cell's size.", "HSE06 often makes so wide a gap too narrow, by a few tenths of an eV or, in the widest, by over 2 eV, so levels may lie further from one edge or both than is given, and one just inside the true gap may be missed."]}, "run_times": {"this_property": ["Our DFT code, r²SCAN single point (34 atoms, 12 k-points): 18 s on 4 vCPUs (AMD EPYC).", "Our DFT code, HSE06 single point with band energies (34 atoms, 12 k-points, bands at 6 k-points): 5.8 min on 32 vCPUs (AMD EPYC).", "Our DFT code, r²SCAN single point with band energies (34 atoms, 45 k-points, bands at 4 k-points): 15 s on 16 vCPUs (AMD EPYC).", "Our DFT code, r²SCAN DFPT Γ-point phonons, permittivity and Born charges with their ground state (34 atoms, 24 k-points, further k-points of its own for the field's response): 5.3 min on 16 vCPUs (Intel Xeon).", "pydefect, finite-size charge corrections, 39 runs: 2 to 6 s each on 4 vCPUs (AMD EPYC), summing to 2.1 min.", "Its runs, timed or not, include those on the perfect crystal, and the semilocal search for the defect's structures."]}}